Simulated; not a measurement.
{"material": "P6₃/mmc PtSb(10-10) on Pnma PdSi(011)", "family": "joints between two conductors", "design": {"substrate": "PdSi", "film": "PtSb", "fit": 1}, "method": "One abrupt interface between two stoichiometric slabs in vacuum, at 0 K, with the film strained to the substrate. Indices are on the axes of each space group's standard setting. Each crystal was relaxed beforehand in r²SCAN+rVV10 in VASP. The learned potential PET-MAD ranked its faces and endings, and with D3 chose the arrangement, and but for magnetic metals and some other magnets set the film's thinning and inner displacements and each slab's far face, which DFT holds as they are. r²SCAN+rVV10 in our DFT code (PAW, 480 eV, dipole correction) relaxed up to 6 Å on each side of the interface, and the same atoms of each slab alone, for up to three pairs of endings. The values are those of the pair with the highest work of separation less the cost of its two cuts, which is the potential's less what the bare slabs gain in DFT.", "check_against_measurements": {"summary": "The works were compared with published values for 30 pairs. The 6 pairs of solid elements, whose values rest on estimated surface energies, were 0.27 J/m² off (root mean square), but the 24 of a metal on a carbide, nitride or boride, mostly measured as liquid drops and then raised by 28% (the median by which the solid metals' calculated surface energies exceed their liquids' measured surface tensions), were 1.3 J/m² too high on average, and their differences hardly beat predicting none (1.15 against 1.26 J/m²). The work functions of 41 faces, nearly all of elements, were 0.31 eV off, and 0.11 eV too low on average. Works between other compounds, and the distance, are unchecked. About a fifth of the library was added after this comparison: most of its magnets, ordered alloys and semimetals, every crystal of over 24 atoms, and those with Pr, Nd or a noble gas.", "properties": {"work of separation": {"bar": "missed, with an error in a change of 1.18 J/m², against a bar of 0.45 and 1.44 for predicting no change", "least_change_taken_as_resolved": "1.45 J/m²"}, "contact potential": {"bar": "missed, with an error in a change of 0.41 eV, against a bar of 0.30 and 0.82 for predicting no change", "least_change_taken_as_resolved": "0.45 eV"}}}, "warnings": ["Nothing tests how far the two crystals would react in time, or whether this interface could be grown. Other faces, endings or oxygen contents can give very different values."], "substrate": {"formula": "PdSi", "space_group": "Pnma", "lattice_lengths_A": [5.599, 3.411, 6.148], "face": "(011)", "cells_in_the_ending": 1, "outer_planes_before_relaxing": "Si₂, Pd₂ at 0.8 Å, Pd₂ at 1.1 Å, Si₂ at 1.9 Å", "on_the_relaxed_bare_face": "each element's outermost atom lies at a depth of 0.0 Å for Si and 0.8 Å for Pd", "bare_work_function_eV": 4.85}, "film": {"formula": "PtSb", "space_group": "P6_3/mmc", "lattice_lengths_A": [4.16, 4.16, 5.52], "face": "(10-10)", "cells_in_the_ending": 1, "outer_planes_before_relaxing": "Sb, Pt₂ at 1.2 Å, Sb at 2.4 Å", "on_the_relaxed_bare_face": "each element's outermost atom lies at a depth of 0.0 Å for Sb and 1.2 Å for Pt", "note": "The lattice lengths are the unstrained crystal's, and the bare levels the strained film's.", "bare_work_function_eV": 4.67}, "fit": "5 cells of PtSb(10-10) on 3 of PdSi(011), with [0001] along [100], in 118.1 Å² and 176 atoms; the film is strained by +1.4% and +1.4% in the plane and −1.5% along its normal", "values": {"work_of_separation_J_per_m2": 1.88, "shortest_distance_across_A": 2.35, "contact_potential_eV": -0.17}, "standard_errors": {}, "definitions": {"work_of_separation_J_per_m2": "The energy to part the interface into two relaxed slabs, with the film still strained.", "shortest_distance_across_A": "The shortest distance between an atom of the substrate and one of the film.", "contact_potential_eV": "The film's work function less the substrate's, on the bare faces that join."}, "search": ["the learned potential PET-MAD, with D3's dispersion, relaxed 32 placings, and has a work of separation of 2.02 J/m² for this one", "PdSi ends, before relaxing and in one cell of its face, in Si₂, Pd₂ at 0.8 Å, Pd₂ at 1.1 Å, Si₂ at 1.9 Å", "PtSb ends, before relaxing and in one cell of its face, in Sb, Pt₂ at 1.2 Å, Sb at 2.4 Å"], "other_endings": [], "bonding": "shortest distance across 2.35 Å (Pt–Si, the film's atom first); contacts within 1.17 times their covalent radii and 0.7 Å of both atoms' shortest: Pt–Si 8.5 per nm² at 2.35–2.73 Å, Sb–Pd 7.6 per nm² at 2.67–3.03 Å, Pt–Pd 2.5 per nm² at 2.86–3.11 Å", "structure": {"cell_A": [[5.599, 0.0, 0.0], [0.0, 21.093, 0.0], [0.0, 0.0, 38.4]], "symbols": "Si Si Pd Pd Pd Pd Si Si Si Si Pd Pd Pd Pd Si Si Si Si Pd Pd Pd Pd Si Si Si Si Pd Pd Pd Pd Si Si Si Si Pd Pd Pd Pd Si Si Si Si Pd Pd Pd Pd Si Si Si Si Pd Pd Pd Pd Si Si Si Si Pd Pd Pd Pd Si Si Si Si Pd Pd Pd Pd Si Si Si Si Pd Pd Pd Pd Si Si Si Si Pd Pd Pd Pd Si Si Si Si Pd Pd Pd Pd Si Si Sb Pt Pt Sb Sb Pt Pt Sb Sb Pt Pt Sb Sb Pt Pt Sb Sb Pt Pt Sb Sb Pt Pt Sb Sb Pt Pt Sb Sb Pt Pt Sb Sb Pt Pt Sb Sb Pt Pt Sb Sb Pt Pt Sb Sb Pt Pt Sb Sb Pt Pt Sb Sb Pt Pt Sb Sb Pt Pt Sb Sb Pt Pt Sb Sb Pt Pt Sb Sb Pt Pt Sb Sb Pt Pt Sb Sb Pt Pt Sb", "substrate_atoms": 96, "positions_from_the_learned_potential_A": [[1.86, 0.62, 6.92], [0.95, 4.14, 6.93], [2.8, 2.75, 7.67], [0.0, 6.27, 7.66], [2.73, 5.57, 7.96], [0.07, 2.05, 7.95], [3.8, 0.63, 8.55], [4.6, 4.15, 8.55], [1.81, 2.1, 9.74], [0.99, 5.61, 9.74], [2.83, 4.21, 10.51], [5.57, 0.69, 10.5], [2.79, 7.08, 10.81], [0.01, 3.56, 10.8], [3.77, 2.15, 11.58], [4.63, 5.67, 11.58], [1.8, 3.71, 12.64], [0.96, 0.16, 12.63], [2.82, 5.8, 13.41], [5.57, 2.31, 13.4], [2.75, 1.63, 13.66], [0.02, 5.17, 13.76], [3.76, 3.73, 14.52], [4.61, 0.22, 14.36], [1.89, 5.14, 15.63], [1.0, 1.68, 15.56], [2.86, 0.29, 16.09], [5.57, 3.73, 16.23], [2.82, 3.02, 16.71], [0.02, 6.55, 16.53], [3.87, 5.13, 17.4], [4.7, 1.62, 17.31], [1.86, 7.65, 6.92], [0.95, 11.17, 6.93], [2.8, 9.78, 7.67], [0.0, 13.3, 7.66], [2.73, 12.6, 7.96], [0.07, 9.08, 7.95], [3.8, 7.66, 8.55], [4.6, 11.18, 8.55], [1.81, 9.13, 9.74], [0.99, 12.64, 9.74], [2.83, 11.24, 10.51], [5.57, 7.73, 10.5], [2.79, 14.11, 10.81], [0.01, 10.59, 10.8], [3.77, 9.18, 11.58], [4.63, 12.7, 11.58], [1.82, 10.73, 12.67], [0.99, 7.22, 12.66], [2.82, 12.83, 13.46], [5.58, 9.33, 13.44], [2.77, 8.69, 13.82], [0.03, 12.19, 13.81], [3.81, 10.79, 14.55], [4.59, 7.27, 14.5], [1.84, 12.3, 15.7], [0.96, 8.71, 15.67], [2.86, 7.27, 16.43], [5.57, 10.85, 16.42], [2.85, 10.13, 16.64], [5.55, 13.76, 16.72], [3.76, 12.33, 17.65], [4.63, 8.63, 17.63], [1.86, 14.68, 6.92], [0.95, 18.2, 6.93], [2.8, 16.81, 7.67], [0.0, 20.33, 7.66], [2.73, 19.63, 7.96], [0.07, 16.11, 7.95], [3.8, 14.69, 8.55], [4.6, 18.21, 8.55], [1.81, 16.16, 9.74], [0.99, 19.67, 9.74], [2.83, 18.27, 10.51], [5.57, 14.76, 10.5], [2.79, 0.05, 10.81], [0.01, 17.62, 10.8], [3.77, 16.21, 11.58], [4.63, 19.73, 11.58], [1.82, 17.71, 12.66], [0.97, 14.23, 12.67], [2.81, 19.84, 13.36], [5.57, 16.34, 13.46], [2.77, 15.68, 13.76], [0.01, 19.17, 13.74], [3.74, 17.78, 14.59], [4.6, 14.3, 14.58], [1.86, 19.27, 15.56], [0.98, 15.83, 15.68], [2.83, 14.46, 16.4], [5.55, 17.89, 16.31], [2.8, 17.4, 16.85], [0.01, 20.65, 16.39], [3.68, 19.72, 17.62], [4.56, 16.01, 17.7], [4.33, 8.23, 31.48], [2.94, 10.33, 30.3], [0.12, 10.34, 30.3], [1.53, 12.44, 29.31], [4.33, 10.34, 28.0], [2.92, 12.45, 26.87], [0.13, 12.45, 26.87], [1.53, 10.34, 25.73], [4.33, 8.23, 24.5], [2.89, 10.32, 23.38], [0.09, 10.35, 23.35], [1.46, 12.44, 22.27], [4.22, 10.37, 20.99], [2.97, 8.39, 19.38], [0.08, 8.32, 19.92], [1.31, 10.4, 18.79], [4.33, 12.45, 31.48], [2.94, 14.55, 30.3], [0.12, 14.55, 30.3], [1.53, 16.66, 29.31], [4.33, 14.56, 28.0], [2.92, 16.67, 26.87], [0.13, 16.67, 26.87], [1.53, 14.56, 25.73], [4.33, 12.45, 24.5], [2.9, 14.56, 23.39], [0.11, 14.55, 23.36], [1.53, 16.66, 22.18], [4.24, 14.46, 21.03], [2.7, 12.39, 19.92], [5.4, 12.47, 19.48], [1.5, 14.46, 18.79], [4.33, 16.66, 31.48], [2.94, 18.77, 30.3], [0.12, 18.77, 30.3], [1.53, 20.88, 29.31], [4.33, 18.77, 28.0], [2.92, 20.88, 26.87], [0.13, 20.89, 26.87], [1.53, 18.78, 25.73], [4.33, 16.67, 24.5], [2.91, 18.76, 23.37], [0.11, 18.82, 23.3], [1.54, 20.87, 22.18], [4.18, 18.71, 20.94], [2.88, 16.57, 19.68], [0.01, 16.46, 19.89], [1.1, 18.6, 18.73], [4.33, 20.88, 31.48], [2.94, 1.89, 30.3], [0.12, 1.9, 30.3], [1.53, 4.01, 29.31], [4.33, 1.9, 28.0], [2.92, 4.01, 26.87], [0.13, 4.01, 26.87], [1.53, 1.9, 25.73], [4.33, 20.89, 24.5], [2.96, 1.87, 23.33], [0.16, 1.89, 23.32], [1.61, 4.02, 22.29], [4.32, 2.01, 20.91], [2.57, 20.54, 19.7], [5.16, 0.16, 19.12], [1.62, 1.97, 18.96], [4.33, 4.01, 31.48], [2.94, 6.11, 30.3], [0.12, 6.12, 30.3], [1.53, 8.23, 29.31], [4.33, 6.12, 28.0], [2.92, 8.23, 26.87], [0.13, 8.23, 26.87], [1.53, 6.12, 25.73], [4.33, 4.01, 24.5], [2.93, 6.18, 23.3], [0.13, 6.09, 23.41], [1.49, 8.25, 22.22], [4.33, 6.21, 20.97], [3.15, 4.29, 19.46], [0.26, 4.07, 20.09], [1.42, 6.25, 18.79]], "relaxed_positions_A": [[1.86, 0.62, 6.92], [0.95, 4.14, 6.93], [2.8, 2.75, 7.67], [0.0, 6.27, 7.66], [2.73, 5.57, 7.96], [0.07, 2.05, 7.95], [3.8, 0.63, 8.55], [4.6, 4.15, 8.55], [1.81, 2.1, 9.74], [0.99, 5.61, 9.74], [2.83, 4.21, 10.51], [5.57, 0.69, 10.5], [2.79, 7.08, 10.81], [0.01, 3.56, 10.8], [3.77, 2.15, 11.58], [4.63, 5.67, 11.58], [1.78, 3.73, 12.65], [0.99, 0.17, 12.65], [2.82, 5.8, 13.45], [5.55, 2.3, 13.42], [2.74, 1.67, 13.68], [0.03, 5.19, 13.77], [3.8, 3.74, 14.54], [4.56, 0.22, 14.38], [1.84, 5.17, 15.67], [1.0, 1.71, 15.58], [2.85, 0.31, 16.14], [5.55, 3.75, 16.32], [2.8, 3.06, 16.69], [-0.0, 6.6, 16.62], [3.84, 5.15, 17.49], [4.68, 1.62, 17.34], [1.86, 7.65, 6.92], [0.95, 11.17, 6.93], [2.8, 9.78, 7.67], [0.0, 13.3, 7.66], [2.73, 12.6, 7.96], [0.07, 9.08, 7.95], [3.8, 7.66, 8.55], [4.6, 11.18, 8.55], [1.81, 9.13, 9.74], [0.99, 12.64, 9.74], [2.83, 11.24, 10.51], [5.57, 7.73, 10.5], [2.79, 14.11, 10.81], [0.01, 10.59, 10.8], [3.77, 9.18, 11.58], [4.63, 12.7, 11.58], [1.8, 10.75, 12.69], [1.02, 7.24, 12.67], [2.83, 12.83, 13.48], [5.57, 9.32, 13.46], [2.76, 8.71, 13.81], [0.04, 12.21, 13.81], [3.84, 10.8, 14.57], [4.57, 7.28, 14.55], [1.82, 12.34, 15.74], [0.97, 8.74, 15.71], [2.85, 7.28, 16.44], [5.58, 10.87, 16.46], [2.84, 10.17, 16.65], [5.56, 13.79, 16.76], [3.84, 12.32, 17.73], [4.49, 8.63, 17.76], [1.86, 14.68, 6.92], [0.95, 18.2, 6.93], [2.8, 16.81, 7.67], [0.0, 20.33, 7.66], [2.73, 19.63, 7.96], [0.07, 16.11, 7.95], [3.8, 14.69, 8.55], [4.6, 18.21, 8.55], [1.81, 16.16, 9.74], [0.99, 19.67, 9.74], [2.83, 18.27, 10.51], [5.57, 14.76, 10.5], [2.79, 0.05, 10.81], [0.01, 17.62, 10.8], [3.77, 16.21, 11.58], [4.63, 19.73, 11.58], [1.78, 17.72, 12.67], [1.0, 14.25, 12.69], [2.82, 19.82, 13.38], [5.56, 16.33, 13.5], [2.77, 15.7, 13.79], [0.02, 19.2, 13.77], [3.79, 17.78, 14.66], [4.58, 14.3, 14.62], [1.85, 19.28, 15.61], [1.01, 15.88, 15.74], [2.84, 14.48, 16.48], [5.56, 17.92, 16.42], [2.82, 17.43, 16.91], [-0.0, 20.68, 16.39], [3.71, 19.75, 17.69], [4.58, 16.02, 17.75], [4.33, 8.22, 31.57], [2.94, 10.33, 30.4], [0.12, 10.33, 30.39], [1.53, 12.44, 29.41], [4.33, 10.33, 28.09], [2.93, 12.44, 26.97], [0.14, 12.45, 26.97], [1.53, 10.34, 25.82], [4.33, 8.23, 24.6], [2.89, 10.33, 23.49], [0.09, 10.35, 23.4], [1.45, 12.44, 22.32], [4.22, 10.38, 21.1], [2.88, 8.35, 19.68], [0.02, 8.34, 19.97], [1.32, 10.38, 18.83], [4.33, 12.44, 31.57], [2.94, 14.55, 30.4], [0.12, 14.55, 30.39], [1.53, 16.66, 29.41], [4.33, 14.55, 28.09], [2.93, 16.66, 26.97], [0.14, 16.66, 26.97], [1.53, 14.55, 25.82], [4.33, 12.44, 24.6], [2.89, 14.55, 23.46], [0.1, 14.55, 23.43], [1.53, 16.66, 22.26], [4.24, 14.44, 21.11], [2.75, 12.35, 19.98], [5.48, 12.47, 19.58], [1.53, 14.46, 18.87], [4.33, 16.66, 31.57], [2.94, 18.77, 30.4], [0.12, 18.77, 30.39], [1.53, 20.88, 29.41], [4.33, 18.77, 28.09], [2.93, 20.88, 26.97], [0.14, 20.88, 26.97], [1.53, 18.77, 25.82], [4.33, 16.66, 24.6], [2.9, 18.75, 23.47], [0.11, 18.83, 23.36], [1.55, 20.88, 22.23], [4.17, 18.73, 21.03], [2.86, 16.6, 19.79], [-0.01, 16.42, 19.95], [1.15, 18.6, 18.86], [4.33, 20.88, 31.57], [2.94, 1.89, 30.4], [0.12, 1.9, 30.39], [1.53, 4.0, 29.41], [4.33, 1.9, 28.09], [2.93, 4.01, 26.97], [0.14, 4.01, 26.97], [1.53, 1.9, 25.82], [4.33, 20.88, 24.6], [2.97, 1.86, 23.43], [0.17, 1.89, 23.41], [1.62, 4.01, 22.36], [4.34, 2.0, 21.01], [2.65, 20.59, 19.75], [5.24, 0.24, 19.16], [1.67, 2.02, 18.99], [4.33, 4.01, 31.57], [2.94, 6.11, 30.4], [0.12, 6.11, 30.39], [1.53, 8.22, 29.41], [4.33, 6.12, 28.09], [2.93, 8.23, 26.97], [0.14, 8.23, 26.97], [1.53, 6.12, 25.82], [4.33, 4.01, 24.6], [2.94, 6.19, 23.39], [0.15, 6.07, 23.5], [1.51, 8.25, 22.28], [4.35, 6.2, 21.08], [3.13, 4.33, 19.57], [0.25, 4.06, 20.17], [1.38, 6.25, 18.88]], "largest_force_eV_per_A": 0.033}, "run_times": ["structure search with the learned potential PET-MAD and D3 (176 atoms): 339 s on 16 vCPUs (AMD EPYC).", "r²SCAN+rVV10 relaxation of a slab in our DFT code, 3 runs (80 to 176 atoms): 206 to 1,189 s each on 16 vCPUs (AMD EPYC).", "r²SCAN+rVV10 single point of a slab in our DFT code, 3 runs (80 to 176 atoms): 91 to 662 s each on 16 vCPUs (AMD EPYC)."]}